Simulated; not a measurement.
{"conductor": "Al (fcc)", "space_group": "Fm-3m (225)", "shape": "a free-standing wire along [110]", "atoms_in_the_bare_cut's_repeat": "Al30", "nominal_diameter_nm_at_r²SCAN's_lattice": 1.47, "series": ["The wires of Al (fcc) along [110]"], "about": "The ballistic conductance counts the channels that are open along the current, with the atoms at rest. It's the most that this perfect periodic structure could pass, with ideal contacts, and isn't a resistivity: a real line conducts far less once it's longer than a mean free path, and roughness can scatter its surface's states most.", "method": "Plane-wave PAW DFT in VASP, in r²SCAN, PBEsol and RPBE, at 450 eV, with the datasets Al, about 11 Å of vacuum and no dipole correction. The structure is r²SCAN's, and in PBEsol and RPBE it's scaled evenly to that method's own bulk volume, without being relaxed again. The self-consistent run, which gives the work function, has a Gaussian smearing of 0.06 eV, and k-points that span 60 Å or more. In its fixed potential we took the bands and their slopes at 74 k-points in r²SCAN, on a mesh that is 4 times as fine near the Fermi level. Our own script then continued each level linearly across its cell of that mesh, found the chemical potential at 300 K, and averaged the number of open channels over the electrons' energies. The bulk's values are calculated likewise, along the same direction. The nominal diameter and cross-section are those of a cylinder that holds the conductor's atoms at the bulk's mean volume for an atom. The excess energy is at 0 K, over as much of the bulk crystal as its atoms make. 1 fΩ m² is 10⁻¹⁵ Ω m², and one quantum is 77.5 µS.", "structure_found_by": "Of the round cuts of about this diameter through the crystal, we took the one that breaks the fewest bonds for its girth, by a count of bonds and not by DFT. It keeps r²SCAN's bulk lattice along its axis, in the shortest repeat. PBEsol relaxed all its atoms, both as cut and from a shaken start with no symmetry. The shaken one ended no lower, to within 9 meV, so r²SCAN then relaxed the other. Longer repeats and other packings weren't searched, so it needn't be the lowest form, and a real wire might reconstruct or break up. r²SCAN's relaxation has 0.1 eV of smearing, and k-points that span 40 Å or more. With those it also tried a start with parallel moments and one with mixed signs. No moment of 0.1 μB stayed that lowers the cell by 3 meV, so the final runs start with no spin. r²SCAN was also searched again with its final run's settings, from parallel and mixed moments, and the lowest settled state is taken if it's over 3 meV lower, in that method alone and with no further relaxation.", "tests": "Our sums gave free electrons' exact conductance within 1% in one, two and three dimensions, but they can miscount at a node or a small gap, usually upwards, unless the mesh there is very fine. Several metals' bulk conductances are within about 1% of those that a second code, our DFT code, gave by another method, and CoSi's and CuAl2's within 3%. A finer mesh moved most tested bulks' by at most about 1%. In six wires, of Cu, Ru, Mo, NiAl, CoSi and NbAs, a cutoff of 600 eV, 5 Å more vacuum or denser k-points in the self-consistent run moved r²SCAN's conductance by at most 1.3%, its excess energy by 0.2% and its work function by 0.09 eV (2%). Two other settings matter more. ", "lab_check": "The conductance hasn't been checked against measurements. The work functions missed our check, on 24 clean faces of ten elements, in films of 1.5 nm or more, against Derry, Kern and Worth's recommended values (as arXiv:1902.07811 quotes them). On average r²SCAN's were 0.28 eV (5.9%) off, PBEsol's 0.20 eV (4.2%) and RPBE's 0.41 eV (8.7%), mostly too low, where our mark was 5%. Their changes between faces were 38 to 43% off, against a mark of 35%, though about 89% had the right sign.", "results": {"r²SCAN": {"ballistic_conductance_along": {"[110]": {"in_quanta_of_2e2_over_h": 21.5, "per_area_of_the_cross_section_per_fOhm_m2": 0.986, "the_bulk's_per_fOhm_m2": 1.37, "over_the_bulk's": 0.718, "quanta_with_the_chemical_potential_shifted_by_eV": {"-0.2": 29.4, "-0.1": 23.8, "+0.1": 21.8, "+0.2": 24.8}, "conductivity_over_the_bulk's_if_all_states_had_one_lifetime": 0.579}}, "density_of_states_at_the_chemical_potential_per_eV_and_atom_of_the_conductor": 0.277, "the_bulk's_density_of_states": 0.375, "work_function_eV": 4.22, "excess_energy_eV_per_atom": 0.289, "excess_energy_per_nominal_surface_J_m2": 1.07}, "PBEsol": {"lengths_scaled_by": 1.0072, "ballistic_conductance_along": {"[110]": {"in_quanta_of_2e2_over_h": 22.1, "per_area_of_the_cross_section_per_fOhm_m2": 1.0, "the_bulk's_per_fOhm_m2": 1.46, "over_the_bulk's": 0.687, "quanta_with_the_chemical_potential_shifted_by_eV": {"-0.2": 34.3, "-0.1": 26.2, "+0.1": 23.6, "+0.2": 26.0}, "conductivity_over_the_bulk's_if_all_states_had_one_lifetime": 0.561}}, "density_of_states_at_the_chemical_potential_per_eV_and_atom_of_the_conductor": 0.311, "the_bulk's_density_of_states": 0.405, "work_function_eV": 4.19, "excess_energy_eV_per_atom": 0.3, "excess_energy_per_nominal_surface_J_m2": 1.09}, "RPBE": {"lengths_scaled_by": 1.0187, "ballistic_conductance_along": {"[110]": {"in_quanta_of_2e2_over_h": 22.7, "per_area_of_the_cross_section_per_fOhm_m2": 1.01, "the_bulk's_per_fOhm_m2": 1.44, "over_the_bulk's": 0.697, "quanta_with_the_chemical_potential_shifted_by_eV": {"-0.2": 34.0, "-0.1": 26.7, "+0.1": 23.6, "+0.2": 26.8}, "conductivity_over_the_bulk's_if_all_states_had_one_lifetime": 0.552}}, "density_of_states_at_the_chemical_potential_per_eV_and_atom_of_the_conductor": 0.333, "the_bulk's_density_of_states": 0.411, "work_function_eV": 4.1, "excess_energy_eV_per_atom": 0.237, "excess_energy_per_nominal_surface_J_m2": 0.85}}, "agreement_on_the_conductance_per_area": {"[110]": {"range_across_methods_as_percent_of_their_mean": 2, "it_is": "below the bulk's in every method"}}, "inside_the_wire": {"about": "In r²SCAN. The shares of the conductance along [110] weigh each state by its projections on the atoms' spheres, which favour d orbitals.", "a_bond_joins_atoms_of_the_ideal_cut_within_A": 3.38, "percent_of_the_bulk's_bonds_lost": 17, "mean_change_in_a_bond's_length_percent": -0.3, "widest_distance_across_between_nuclei_A": 13.8, "percent_of_atoms_that_lost_a_bond": 53, "percent_of_the_conductance_on_those": 53}, "structure_in_r²SCAN": {"repeat_A": [[2.8202, 0.0, 0.0]], "currents'_directions": {"[110]": [1.0, 0.0, 0.0]}, "atoms_A": [["Al", 0.0, 7.096, 9.707], ["Al", 0.0, 5.454, 12.03], ["Al", 1.41, 7.897, 12.016], ["Al", 1.41, 4.653, 9.722], ["Al", 1.41, 9.519, 9.704], ["Al", 1.41, 6.292, 7.422], ["Al", 0.0, 8.71, 7.425], ["Al", 1.41, 6.258, 14.316], ["Al", 1.41, 3.031, 12.033], ["Al", 0.0, 10.307, 12.0], ["Al", 0.0, 3.864, 7.443], ["Al", 0.0, 8.686, 14.294], ["Al", 0.0, 2.243, 9.737], ["Al", 0.0, 3.84, 14.312], ["Al", 0.0, 11.986, 9.734], ["Al", 0.0, 5.441, 5.105], ["Al", 1.41, 11.207, 7.463], ["Al", 1.41, 7.842, 5.084], ["Al", 1.41, 11.136, 14.307], ["Al", 1.41, 1.414, 7.431], ["Al", 0.0, 7.109, 16.632], ["Al", 0.0, 0.564, 12.003], ["Al", 1.41, 12.728, 12.012], ["Al", 1.41, 4.708, 16.653], ["Al", 1.41, 3.046, 5.165], ["Al", 1.41, 1.343, 14.274], ["Al", 0.0, 10.27, 5.219], ["Al", 1.41, 9.504, 16.573], ["Al", 1.41, -0.178, 9.725], ["Al", 0.0, 2.28, 16.518]]}, "run_times": ["r²SCAN relaxation of a bulk crystal, in VASP, 2 runs (1 atoms): 12 to 28 s each on 16 vCPUs (AMD EPYC).", "r²SCAN bands of a bulk crystal, in VASP (1 atoms): 173 s on 16 vCPUs (AMD EPYC).", "PBEsol relaxation of a bulk crystal, in VASP, 2 runs (1 atoms): 6 to 7 s each on 16 vCPUs (AMD EPYC).", "PBEsol bands of a bulk crystal, in VASP (1 atoms): 65 s on 16 vCPUs (AMD EPYC).", "RPBE relaxation of a bulk crystal, in VASP, 2 runs (1 atoms): 6 to 8 s each on 16 vCPUs (AMD EPYC).", "RPBE bands of a bulk crystal, in VASP (1 atoms): 56 s on 16 vCPUs (AMD EPYC).", "PBEsol relaxation of a wire, in VASP, 2 runs (30 atoms): 206 to 208 s each on 32 vCPUs (AMD EPYC).", "r²SCAN relaxation of a wire, in VASP (30 atoms): 459 s on 32 vCPUs (AMD EPYC).", "r²SCAN single point of a wire, in VASP, 4 runs (30 atoms): 463 to 1,011 s each on 32 vCPUs (AMD EPYC, Intel Xeon).", "r²SCAN bands of a wire, in VASP (30 atoms): 1,013 s on 32 vCPUs (AMD EPYC).", "r²SCAN single point of a bulk crystal, in VASP (1 atoms): 85 s on 16 vCPUs (AMD EPYC).", "PBEsol bands of a wire, in VASP (30 atoms): 656 s on 32 vCPUs (AMD EPYC).", "PBEsol single point of a bulk crystal, in VASP (1 atoms): 26 s on 16 vCPUs (AMD EPYC).", "RPBE bands of a wire, in VASP (30 atoms): 496 s on 32 vCPUs (Intel Xeon).", "RPBE single point of a bulk crystal, in VASP (1 atoms): 42 s on 16 vCPUs (AMD EPYC)."]}